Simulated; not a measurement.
{"subject": "Diffusion of Br along the Σ3 (112)[1-10] symmetric tilt boundary of Mo (bcc)", "series": ["Solutes and the host's own atoms diffusing along the Σ3 (112)[1-10] symmetric tilt boundary of Mo (bcc), in which the moving element changes", "Diffusion of Br along grain boundaries of Mo (bcc), in which the boundary changes", "Diffusion of Br along the Σ3 (112)[1-10] symmetric tilt boundary of metals, in which the host changes"], "method": "Plane-wave PAW r²SCAN, at a cutoff of 450 eV, with no spin–orbit coupling, zero-point energy, tunnelling or entropy. The periodic cell has 120 sites and one defect, 8.9 Å from its images. Its size is fixed, as are the atoms at its second boundary, 12.9 Å away. The perfect crystal's cell has 128 sites, and meshes that are about as dense. A learned potential proposed the defect's forms and the hops between them, some of several atoms at once, within about 4.5 Å of the boundary. An optimiser of ours then relaxed on r²SCAN's forces the forms that might be lowest, and the forms and saddles of the lowest routes, aiming at 0.03 eV/Å, on 6 k-points and with a Gaussian smearing of 0.25 eV. Those runs had no spin. It passed by those of the host's hops that the potential, corrected by the case's DFT results, put about 0.3 eV or more under their route's top. Hops in which atoms pass from site to site in a ring round the cell were left out. Each relaxed hop was traced from end to end, in steps that move no atom by more than about 1 Å, so a short one may have no points but its ends and its top. No frequencies were calculated. Each energy is a single point on 30 k-points, with a search for lower electronic states, extrapolated from a smearing of 0.15 eV. There the program solves a few k-points and interpolates to the rest, and the search's trials take a coarser mesh. The other methods are such single points on r²SCAN's deciding structures, on 30 k-points, scaled to their own volume of Mo: PBEsol (300 eV, lengths × 0.9932) and RPBE (300 eV, lengths × 1.008). Lengths, charges and moments are r²SCAN's. A route is a chain of hops that carries Br on without end, at least partly along the named direction, and its migration barrier is its highest point over that defect's lowest form. A guest and its vacancy or extra atom travel together, within about half the cell's width, so routes on which they part are left out. Each activation energy counts from the lowest state in its own cell, so where the boundary binds the mover it can have a higher one than the crystal and still carry more. An activation energy adds the cost of forming that defect from the lowest state of Br in the same cell, with the host's atoms taken from or given to the perfect crystal.", "known_errors": "In random cases without a gap, a second search, twice as hard and on another potential, changed the easiest direction's value by 0.03 eV on average (2% of the mean value), and by over 0.1 eV in 4 of 32, and the other direction's by 0.02 eV on average (1% of the mean value), and by over 0.1 eV in 3 of 32. In tests, mostly of metals' grain boundaries, a new search in a cell of about twice the area changed the easiest direction's value by 0.15 eV on average (8% of the mean value), and by over 0.1 eV in 7 of 12, and the other direction's by 0.13 eV on average (6% of the mean value), and by over 0.1 eV in 3 of 11. One ordered boundary or interface at 0 K isn't a real one, which is more disordered and has many routes.", "lab_check": "This sort missed its lab check, of activation energies in metals. Differences between guests in one metal were off by 0.41 eV, or 148% of their measured size. Differences between metals' self-diffusion were off by 0.50 eV, or 54% of their measured size. Most guests' measurements are of the triple product, which includes segregation, and were compared with the route's top over the guest in the perfect crystal. The median of three of our higher-energy boundaries stood for a polycrystal. Each was taken in its easiest direction, though a real polycrystal needs the harder ones too.", "clean_boundary": {"method": "r²SCAN", "crystal": "bcc", "sigma": 3, "disorientation_deg": 60.0, "energy_J_m2": 0.627, "excess_volume_A": 0.07, "work_of_separation_J_m2": 5.64, "roomiest_hole_radius_A": 1.95, "roomiest_hole_radius_in_the_bulk_A": 1.76, "repeat_in_coincidence_cells": 1, "found_by": "A search of 3,682 trials on interatomic potentials, ranked by the learned PET-MAD, varied the grains' slide, the boundary's number of atoms and its repeat, at the crystal's composition. r²SCAN relaxed the lowest candidates, and this is the lowest of those that ended soundly, or the simplest that ties with it."}, "doubts": ["Some of these results are doubtful; see the notes after them."], "in_the_perfect_crystal": [{"defect": "Br on a site", "searched": {"PET-MAD": {"starts": 5, "forms": 1}, "r²SCAN": {"forms": 1}}, "forms": [{"form": "A", "Br": {"neighbours_A": {"Mo": [2.75, 2.75, 2.75, 2.75, 2.75, 2.75, 2.75, 2.76, 3.2, 3.2, 3.2, 3.2, 3.2, 3.2]}, "next_atom_beyond_those_A": 4.45, "Voronoi_volume_A3": 16.1, "from_the_nearest_Mo_site_A": 0.0, "Bader_charge_e": -0.71}, "over_the_lowest_form_eV": {"r²SCAN": 0.0}}], "lowest_form_over_the_lowest_state_of_Br_here_eV": {"r²SCAN": 0.0, "PBEsol": 0.0, "RPBE": 0.0}}, {"defect": "Br in place of Mo, with one Mo vacancy", "searched": {"PET-MAD": {"starts": 25, "forms": 6, "paths": 17}, "r²SCAN": {"forms": 2, "paths": 1}}, "forms": [{"form": "A", "Br": {"neighbours_A": {"Mo": [2.66, 2.67, 2.67, 2.67, 2.67, 2.68]}, "next_atom_beyond_those_A": 3.44, "Voronoi_volume_A3": 19.8, "from_the_nearest_Mo_site_A": 1.34, "Bader_charge_e": -0.66}, "emptiest_Mo_site_before_it_was_emptied": {"neighbours_A": {"Mo": [2.73, 2.73, 2.73, 2.73, 2.73, 2.73, 2.73, 2.73, 3.15, 3.15, 3.15, 3.15, 3.15, 3.15]}, "next_atom_beyond_those_A": 4.46, "Voronoi_volume_A3": 15.6}, "nearest_atom_to_that_site_now_A": 1.38, "Br_to_that_A": 1.38, "over_the_lowest_form_eV": {"r²SCAN": 0.0}}, {"form": "B", "Br": {"neighbours_A": {"Mo": [2.68, 2.69, 2.74, 2.75, 2.77, 2.77, 2.84, 2.85, 3.11, 3.13, 3.19, 3.2, 3.26, 3.28]}, "next_atom_beyond_those_A": 4.39, "Voronoi_volume_A3": 16.2, "from_the_nearest_Mo_site_A": 0.11, "Bader_charge_e": -0.71}, "emptiest_Mo_site_before_it_was_emptied": {"neighbours_A": {"Mo": [2.73, 2.73, 2.73, 2.73, 2.73, 2.73, 2.73, 2.73, 3.15, 3.15, 3.15, 3.15, 3.15, 3.15]}, "next_atom_beyond_those_A": 4.46, "Voronoi_volume_A3": 15.6}, "nearest_atom_to_that_site_now_A": 2.7, "Br_to_that_A": 4.35, "over_the_lowest_form_eV": {"r²SCAN": 1.41}}], "lowest_form_over_the_lowest_state_of_Br_here_eV": {"r²SCAN": 1.67, "PBEsol": 1.96, "RPBE": 1.62}, "main_hops": [{"hop": 1, "between_forms": ["A", "B"], "atoms_that_move_A": [["Mo", 2.73], ["Br", 1.29]], "Br_at_the_top": {"neighbours_A": {"Mo": [2.6, 2.61, 2.64, 2.66, 2.83, 2.96, 2.97, 2.98, 3.05, 3.06]}, "next_atom_beyond_those_A": 3.35, "Voronoi_volume_A3": 17.0, "Bader_charge_e": -0.68}, "top_over_its_two_ends_eV": {"r²SCAN": [2.3, 0.89]}, "top_over_the_lowest_form_eV": {"r²SCAN": 2.3}}], "lowest_route_in_any_direction": {"hops_in_a_repeat": 4, "repeat_A": 3.15, "highest_hop": 1, "migration_barrier_eV": {"r²SCAN": 2.3, "PBEsol": 2.03, "RPBE": 2.01}}}, {"defect": "Br as an interstitial, or on a site beside an interstitial Mo atom", "searched": {"PET-MAD": {"starts": 65, "forms": 6, "paths": 272}, "r²SCAN": {"forms": 2, "paths": 1, "further_tops_looked_at": 6}}, "forms": [{"form": "A", "Br": {"neighbours_A": {"Mo": [2.25, 2.28, 2.28, 2.5, 2.53]}, "next_atom_beyond_those_A": 3.05, "Voronoi_volume_A3": 13.8, "from_the_nearest_Mo_site_A": 1.34, "Bader_charge_e": -0.8}, "host_atoms_well_off_their_sites": 1, "over_the_lowest_form_eV": {"r²SCAN": 0.0}}, {"form": "B", "Br": {"neighbours_A": {"Mo": [2.26, 2.26, 2.3, 2.3]}, "next_atom_beyond_those_A": 2.79, "Voronoi_volume_A3": 13.5, "from_the_nearest_Mo_site_A": 1.66, "Bader_charge_e": -0.8}, "over_the_lowest_form_eV": {"r²SCAN": 0.07}}], "lowest_form_over_the_lowest_state_of_Br_here_eV": {"r²SCAN": 5.1, "PBEsol": 5.25, "RPBE": 4.87}, "main_hops": [{"hop": 1, "between_forms": ["B", "A"], "atoms_that_move_A": [["Br", 0.79]], "Br_at_the_top": {"neighbours_A": {"Mo": [2.26, 2.27, 2.29, 2.31]}, "next_atom_beyond_those_A": 2.79, "Voronoi_volume_A3": 13.5, "Bader_charge_e": -0.79}, "top_over_its_two_ends_eV": {"r²SCAN": [-0.01, 0.06]}, "top_over_the_lowest_form_eV": {"r²SCAN": 0.06}}], "lowest_route_in_any_direction": {"hops_in_a_repeat": 8, "repeat_A": 3.15, "highest_hop": 1, "migration_barrier_eV": {"r²SCAN": 0.06, "PBEsol": 0.12, "RPBE": 0.09}}}], "at_the_boundary": [{"defect": "Br on a site", "searched": {"PET-MAD": {"starts": 20, "forms": 4}, "r²SCAN": {"forms": 1}}, "forms": [{"form": "A", "Br": {"height_A": 1.29, "neighbours_A": {"Mo": [2.66, 2.67, 2.74, 2.75, 2.79, 2.79, 2.81, 2.85, 3.18, 3.2, 3.2, 3.24, 3.24]}, "next_atom_beyond_those_A": 3.78, "Voronoi_volume_A3": 16.5, "from_the_nearest_Mo_site_A": 0.09, "Bader_charge_e": -0.72}, "over_the_lowest_form_eV": {"r²SCAN": 0.0}}], "lowest_form_over_the_lowest_state_of_Br_here_eV": {"r²SCAN": 0.0, "PBEsol": 0.0, "RPBE": 0.0}}, {"defect": "Br in place of Mo, with one Mo vacancy", "searched": {"PET-MAD": {"starts": 111, "forms": 83, "paths": 507}, "r²SCAN": {"forms": 11, "paths": 8, "further_tops_looked_at": 15}}, "forms": [{"form": "A", "Br": {"height_A": 0.0, "neighbours_A": {"Mo": [2.62, 2.62, 2.74, 2.74, 2.79, 2.79]}, "next_atom_beyond_those_A": 3.41, "Voronoi_volume_A3": 20.3, "from_the_nearest_Mo_site_A": 1.41, "Bader_charge_e": -0.64}, "emptiest_Mo_site_before_it_was_emptied": {"height_A": 1.36, "neighbours_A": {"Mo": [2.69, 2.71, 2.71, 2.72, 2.73, 2.73, 2.77, 2.77, 3.13, 3.14, 3.14, 3.17, 3.17]}, "next_atom_beyond_those_A": 3.85, "Voronoi_volume_A3": 15.9}, "nearest_atom_to_that_site_now_A": 1.41, "Br_to_that_A": 1.41, "over_the_lowest_form_eV": {"r²SCAN": 0.0}}, {"form": "B", "Br": {"height_A": 1.63, "neighbours_A": {"Mo": [2.61, 2.63, 2.67, 2.72, 2.77, 2.91, 3.01, 3.14, 3.26]}, "next_atom_beyond_those_A": 3.66, "Voronoi_volume_A3": 19.5, "from_the_nearest_Mo_site_A": 0.87, "Bader_charge_e": -0.66}, "emptiest_Mo_site_before_it_was_emptied": {"height_A": 2.61, "neighbours_A": {"Mo": [2.71, 2.71, 2.72, 2.73, 2.73, 2.73, 2.73, 2.76, 3.14, 3.14, 3.14, 3.14, 3.15, 3.19]}, "next_atom_beyond_those_A": 4.44, "Voronoi_volume_A3": 15.6}, "nearest_atom_to_that_site_now_A": 1.86, "Br_to_that_A": 1.86, "over_the_lowest_form_eV": {"r²SCAN": 0.52}}, {"form": "C", "Br": {"height_A": 2.53, "neighbours_A": {"Mo": [2.61, 2.66, 2.67, 2.69, 2.69, 2.8]}, "next_atom_beyond_those_A": 3.21, "Voronoi_volume_A3": 19.6, "from_the_nearest_Mo_site_A": 1.09, "Bader_charge_e": -0.66}, "emptiest_Mo_site_before_it_was_emptied": {"height_A": 2.61, "neighbours_A": {"Mo": [2.71, 2.71, 2.72, 2.73, 2.73, 2.73, 2.73, 2.76, 3.14, 3.14, 3.14, 3.14, 3.15, 3.19]}, "next_atom_beyond_those_A": 4.44, "Voronoi_volume_A3": 15.6}, "nearest_atom_to_that_site_now_A": 1.64, "Br_to_that_A": 1.64, "over_the_lowest_form_eV": {"r²SCAN": 0.99}}, {"form": "D", "Br": {"height_A": 2.33, "neighbours_A": {"Mo": [2.52, 2.54, 2.6, 2.65, 2.89, 2.98, 3.06, 3.09]}, "next_atom_beyond_those_A": 3.19, "Voronoi_volume_A3": 17.2, "from_the_nearest_Mo_site_A": 0.44, "Bader_charge_e": -0.72}, "emptiest_Mo_site_before_it_was_emptied": {"height_A": 1.36, "neighbours_A": {"Mo": [2.69, 2.71, 2.71, 2.72, 2.73, 2.73, 2.77, 2.77, 3.13, 3.14, 3.14, 3.17, 3.17]}, "next_atom_beyond_those_A": 3.85, "Voronoi_volume_A3": 15.9}, "nearest_atom_to_that_site_now_A": 2.58, "Br_to_that_A": 2.72, "over_the_lowest_form_eV": {"r²SCAN": 1.32}}, {"form": "E", "Br": {"height_A": 2.39, "neighbours_A": {"Mo": [2.59, 2.6, 2.66, 2.71, 2.83, 2.89, 2.89, 2.95, 3.08, 3.16, 3.23, 3.25, 3.27, 3.37]}, "next_atom_beyond_those_A": 4.29, "Voronoi_volume_A3": 16.2, "from_the_nearest_Mo_site_A": 0.23, "Bader_charge_e": -0.71}, "emptiest_Mo_site_before_it_was_emptied": {"height_A": 1.36, "neighbours_A": {"Mo": [2.69, 2.71, 2.71, 2.72, 2.73, 2.73, 2.77, 2.77, 3.13, 3.14, 3.14, 3.17, 3.17]}, "next_atom_beyond_those_A": 3.85, "Voronoi_volume_A3": 15.9}, "nearest_atom_to_that_site_now_A": 2.48, "Br_to_that_A": 4.36, "over_the_lowest_form_eV": {"r²SCAN": 1.91}}], "lowest_form_over_the_lowest_state_of_Br_here_eV": {"r²SCAN": 1.22, "PBEsol": 1.43, "RPBE": 1.13}, "main_hops": [{"hop": 1, "between_forms": ["B", "one that isn't listed"], "atoms_that_move_A": [["Mo", 2.66], ["Br", 0.89]], "Br_at_the_top": {"height_A": 1.5, "neighbours_A": {"Mo": [2.63, 2.64, 2.67, 2.68, 2.85, 2.87, 2.89, 3.04, 3.05, 3.09]}, "next_atom_beyond_those_A": 3.33, "Voronoi_volume_A3": 17.2, "Bader_charge_e": -0.69}, "top_over_the_lowest_form_eV": {"r²SCAN": 2.29}}, {"hop": 2, "between_forms": ["one that isn't listed", "one that isn't listed"], "atoms_that_move_A": [["Mo", 2.58], ["Mo", 1.08]], "Mo_at_the_top": {"height_A": 1.8, "neighbours_A": {"Mo": [2.65, 2.66, 2.69, 2.69, 2.69, 2.73]}, "next_atom_beyond_those_A": 3.17, "Voronoi_volume_A3": 19.2, "Bader_charge_e": 0.1}, "top_over_the_lowest_form_eV": {"r²SCAN": 2.37}}, {"hop": 3, "between_forms": ["B", "D"], "atoms_that_move_A": [["Mo", 2.79], ["Br", 1.62]], "Br_at_the_top": {"height_A": 2.33, "neighbours_A": {"Mo": [2.56, 2.57, 2.71, 2.77, 2.81, 2.88, 2.93, 2.97, 3.03]}, "next_atom_beyond_those_A": 3.23, "Voronoi_volume_A3": 17.2, "Bader_charge_e": -0.72}, "top_over_its_two_ends_eV": {"r²SCAN": [1.87, 1.07]}, "top_over_the_lowest_form_eV": {"r²SCAN": 2.39}}, {"hop": 4, "between_forms": ["C", "E"], "atoms_that_move_A": [["Mo", 2.7], ["Br", 1.63]], "Br_at_the_top": {"height_A": 2.5, "neighbours_A": {"Mo": [2.56, 2.66, 2.69, 2.7, 2.79, 2.86, 2.95, 2.96, 3.12, 3.14]}, "next_atom_beyond_those_A": 3.36, "Voronoi_volume_A3": 17.2, "Bader_charge_e": -0.7}, "top_over_its_two_ends_eV": {"r²SCAN": [1.66, 0.74]}, "top_over_the_lowest_form_eV": {"r²SCAN": 2.65}}], "lowest_route_along_[1-10]": {"hops_in_a_repeat": 10, "repeat_A": {"[1-10]": 4.46, "[11-1]": 0.0}, "highest_hop": 4, "migration_barrier_eV": {"r²SCAN": 2.65, "PBEsol": 2.37, "RPBE": 2.37}}, "lowest_route_along_[11-1]": {"hops_in_a_repeat": 6, "repeat_A": {"[1-10]": 0.0, "[11-1]": 2.73}, "highest_hop": 3, "migration_barrier_eV": {"r²SCAN": 2.39, "PBEsol": 2.16, "RPBE": 2.14}}}, {"defect": "Br as an interstitial, or on a site beside an interstitial Mo atom", "searched": {"PET-MAD": {"starts": 128, "forms": 32, "paths": 691}, "r²SCAN": {"forms": 4, "paths": 12, "further_tops_looked_at": 21}}, "forms": [{"form": "A", "Br": {"height_A": 0.0, "neighbours_A": {"Mo": [2.29, 2.31, 2.31, 2.41, 2.41, 2.63]}, "next_atom_beyond_those_A": 3.0, "Voronoi_volume_A3": 13.0, "from_the_nearest_Mo_site_A": 1.65, "Bader_charge_e": -0.91}, "over_the_lowest_form_eV": {"r²SCAN": 0.0}}, {"form": "B", "Br": {"height_A": 0.67, "neighbours_A": {"Mo": [2.28, 2.33, 2.33, 2.41, 2.63, 2.76, 2.85]}, "next_atom_beyond_those_A": 3.17, "Voronoi_volume_A3": 13.9, "from_the_nearest_Mo_site_A": 1.29, "Bader_charge_e": -0.83}, "host_atoms_well_off_their_sites": 1, "over_the_lowest_form_eV": {"r²SCAN": 0.89}}, {"form": "C", "Br": {"height_A": 1.26, "neighbours_A": {"Mo": [2.28, 2.29, 2.35, 2.36, 2.5, 2.65]}, "next_atom_beyond_those_A": 3.0, "Voronoi_volume_A3": 13.1, "from_the_nearest_Mo_site_A": 1.53, "Bader_charge_e": -0.89}, "host_atoms_well_off_their_sites": 1, "over_the_lowest_form_eV": {"r²SCAN": 0.95}}], "lowest_form_over_the_lowest_state_of_Br_here_eV": {"r²SCAN": 3.16, "PBEsol": 3.33, "RPBE": 3.09}, "main_hops": [{"hop": 1, "between_forms": ["A", "B"], "atoms_that_move_A": [["Br", 1.63], ["Mo", 0.94]], "Br_at_the_top": {"height_A": 0.41, "neighbours_A": {"Mo": [2.27, 2.3, 2.31, 2.47, 2.53]}, "next_atom_beyond_those_A": 2.98, "Voronoi_volume_A3": 14.2, "Bader_charge_e": -0.79}, "top_over_its_two_ends_eV": {"r²SCAN": [1.08, 0.19]}, "top_over_the_lowest_form_eV": {"r²SCAN": 1.08}}, {"hop": 2, "between_forms": ["A", "C"], "atoms_that_move_A": [["Br", 2.05], ["Mo", 1.02]], "Br_at_the_top": {"height_A": 0.41, "neighbours_A": {"Mo": [2.27, 2.3, 2.31, 2.47, 2.53]}, "next_atom_beyond_those_A": 2.99, "Voronoi_volume_A3": 14.2, "Bader_charge_e": -0.79}, "top_over_its_two_ends_eV": {"r²SCAN": [1.08, 0.14]}, "top_over_the_lowest_form_eV": {"r²SCAN": 1.08}}, {"hop": 3, "between_forms": ["B", "C"], "atoms_that_move_A": [["Br", 1.39], ["Mo", 0.95]], "Br_at_the_top": {"height_A": 1.0, "neighbours_A": {"Mo": [2.26, 2.33, 2.35, 2.39, 2.49, 2.7]}, "next_atom_beyond_those_A": 2.95, "Voronoi_volume_A3": 13.5, "Bader_charge_e": -0.86}, "top_over_its_two_ends_eV": {"r²SCAN": [0.27, 0.22]}, "top_over_the_lowest_form_eV": {"r²SCAN": 1.16}}], "lowest_route_along_[1-10]": {"hops_in_a_repeat": 4, "repeat_A": {"[1-10]": 4.46, "[11-1]": 2.73}, "highest_hop": 3, "migration_barrier_eV": {"r²SCAN": 1.16, "PBEsol": 1.1, "RPBE": 1.05}}, "lowest_route_along_[11-1]": {"hops_in_a_repeat": 2, "repeat_A": {"[1-10]": 0.0, "[11-1]": 2.73}, "highest_hop": 2, "migration_barrier_eV": {"r²SCAN": 1.08, "PBEsol": 1.03, "RPBE": 0.95}}}], "result": {"in the perfect crystal": {"carried_in_r²SCAN_by": "Br in place of Mo, with one Mo vacancy", "activation_energy_eV": {"r²SCAN": 3.97, "PBEsol": 3.99, "RPBE": 3.63}}, "along [1-10]": {"carried_in_r²SCAN_by": "Br in place of Mo, with one Mo vacancy", "activation_energy_eV": {"r²SCAN": 3.86, "PBEsol": 3.8, "RPBE": 3.5}}, "along [11-1]": {"carried_in_r²SCAN_by": "Br in place of Mo, with one Mo vacancy", "activation_energy_eV": {"r²SCAN": 3.61, "PBEsol": 3.59, "RPBE": 3.27}}, "segregation_energy_eV_negative_if_bound": {"r²SCAN": -0.56, "PBEsol": -0.4, "RPBE": -0.44}, "easiest_top_over_the_lowest_state_in_the_perfect_crystal_eV": {"r²SCAN": 3.05, "PBEsol": 3.2, "RPBE": 2.83}, "easiest_direction_less_the_perfect_crystal_eV": {"r²SCAN": -0.36, "PBEsol": -0.4, "RPBE": -0.35}, "agreement": "The methods agree on the sign. In r²SCAN, PBEsol and RPBE the activation energy is lower along the boundary. They span 0.05 eV, or 13% of the largest.", "with_the_segregation_energy_counted": {"about": "That difference plus the segregation energy is the change in the activation energy of the flux of Br, while it's dilute and in equilibrium with the perfect crystal. A strongly bound one soon fills its sites, and then gains less.", "easiest_direction_less_the_perfect_crystal_eV": {"r²SCAN": -0.92, "PBEsol": -0.79, "RPBE": -0.8}, "agreement": "The methods agree on the sign. In r²SCAN, PBEsol and RPBE that flux has a lower activation energy along the boundary. They span 0.13 eV, or 14% of the largest."}, "log10_rates": {"about": "The common logarithm of (kT/h) exp(−E/kT), per second, with that activation energy as E. The prefactor is assumed, and entropies and correlation are left out, so it may be off by a few powers of ten.", "at_100_C": {"easiest direction": {"r²SCAN": -35.9, "PBEsol": -35.6, "RPBE": -31.3, "spread": 4.6}, "perfect crystal": {"r²SCAN": -40.7, "PBEsol": -41.0, "RPBE": -36.1, "spread": 4.9}}, "at_400_C": {"easiest direction": {"r²SCAN": -13.9, "PBEsol": -13.7, "RPBE": -11.3, "spread": 2.6}, "perfect crystal": {"r²SCAN": -16.6, "PBEsol": -16.7, "RPBE": -14.0, "spread": 2.7}}}}, "structures": {"of": "Br in place of Mo, with one Mo vacancy, at the boundary, relaxed in r²SCAN", "cell_A": [[8.9117, 0.0, 0.0], [4.4559, 8.186, 0.0], [0.0, 0.0, 25.8702]], "boundary_at_z_A": 12.94, "symbols": "Mo Mo Mo Mo Mo Mo Mo Mo Mo Mo Mo Mo Mo Mo Mo Mo Mo Mo Mo Mo Mo Mo Mo Mo Mo Mo Mo Mo Mo Mo Mo Mo Mo Mo Mo Mo Mo Mo Mo Mo Mo Mo Mo Mo Mo Mo Mo Mo Mo Mo Mo Mo Mo Mo Mo Mo Mo Mo Mo Mo Mo Mo Mo Mo Mo Mo Mo Mo Mo Mo Mo Mo Mo Mo Mo Mo Mo Mo Mo Mo Mo Mo Mo Mo Mo Mo Mo Mo Mo Mo Mo Mo Mo Mo Mo Mo Mo Mo Mo Mo Mo Mo Mo Mo Mo Mo Mo Mo Mo Mo Mo Mo Mo Mo Mo Mo Mo Mo Br", "lowest_form_A": [[2.23, 0.47, 0.0], [0.0, 2.27, 1.36], [0.0, 2.27, 24.51], [6.68, 0.47, 0.0], [4.46, 2.27, 1.36], [4.46, 2.27, 24.51], [6.68, 3.2, 0.0], [4.46, 5.0, 1.36], [4.46, 5.0, 24.51], [6.68, 5.92, 0.0], [4.46, 7.73, 1.36], [4.46, 7.73, 24.51], [11.14, 3.2, 0.0], [8.91, 5.0, 1.36], [8.91, 5.0, 24.51], [11.14, 5.92, 0.0], [8.91, 7.73, 1.36], [8.91, 7.73, 24.51], [2.23, 1.37, 2.62], [-0.0, 0.44, 3.91], [2.22, 2.27, 5.18], [-0.0, 1.37, 6.47], [2.23, 0.46, 7.77], [-0.0, 2.25, 9.07], [2.24, 1.37, 10.31], [2.35, 2.32, 12.94], [2.24, 1.37, 15.56], [-0.01, 2.25, 16.8], [2.22, 0.46, 18.1], [-0.0, 1.37, 19.4], [2.22, 2.27, 20.69], [-0.0, 0.44, 21.96], [2.23, 1.37, 23.26], [6.69, 1.37, 2.62], [4.46, 0.45, 3.9], [6.68, 2.27, 5.18], [4.45, 1.36, 6.48], [6.68, 0.46, 7.77], [4.45, 2.27, 9.06], [6.66, 1.37, 10.31], [4.45, 0.44, 11.57], [6.55, 2.32, 12.94], [4.45, 0.43, 14.3], [6.66, 1.37, 15.56], [4.45, 2.27, 16.82], [6.68, 0.46, 18.1], [4.45, 1.36, 19.39], [6.68, 2.27, 20.69], [4.45, 0.45, 21.97], [6.68, 1.37, 23.26], [6.68, 4.1, 2.61], [4.45, 3.17, 3.9], [6.68, 5.0, 5.18], [4.45, 4.09, 6.48], [6.69, 3.2, 7.76], [4.45, 5.0, 9.04], [6.69, 4.09, 10.32], [4.45, 3.22, 11.58], [6.67, 5.01, 12.94], [4.45, 3.22, 14.29], [6.69, 4.08, 15.56], [4.45, 5.0, 16.84], [6.69, 3.19, 18.11], [4.45, 4.09, 19.39], [6.68, 5.0, 20.69], [4.45, 3.17, 21.97], [6.68, 4.1, 23.26], [6.68, 6.83, 2.61], [4.45, 5.9, 3.9], [6.68, 7.73, 5.19], [4.45, 6.83, 6.49], [6.68, 5.92, 7.76], [4.45, 7.74, 9.07], [6.65, 6.82, 10.33], [4.45, 5.9, 11.56], [6.7, 7.68, 12.94], [4.45, 5.9, 14.31], [6.64, 6.82, 15.54], [4.45, 7.74, 16.8], [6.68, 5.92, 18.11], [4.45, 6.83, 19.38], [6.68, 7.73, 20.68], [4.45, 5.9, 21.97], [6.68, 6.83, 23.26], [11.14, 4.1, 2.61], [8.91, 3.18, 3.9], [11.14, 5.01, 5.18], [8.91, 4.09, 6.49], [11.13, 3.19, 7.76], [8.91, 5.02, 9.05], [11.12, 4.08, 10.32], [8.9, 3.2, 11.56], [11.13, 5.01, 12.94], [8.9, 3.2, 14.32], [11.12, 4.08, 15.56], [8.91, 5.02, 16.82], [11.13, 3.19, 18.12], [8.91, 4.09, 19.39], [11.14, 5.01, 20.69], [8.91, 3.18, 21.97], [11.14, 4.1, 23.26], [11.14, 6.83, 2.61], [8.91, 5.9, 3.9], [11.14, 7.73, 5.19], [8.91, 6.82, 6.47], [11.14, 5.92, 7.76], [8.91, 7.72, 9.05], [11.17, 6.82, 10.33], [8.9, 5.91, 11.59], [11.1, 7.69, 12.94], [8.9, 5.91, 14.28], [11.17, 6.82, 15.54], [8.91, 7.72, 16.82], [11.14, 5.92, 18.11], [8.91, 6.82, 19.4], [11.14, 7.73, 20.68], [8.91, 5.9, 21.97], [11.14, 6.83, 23.26], [-0.01, 0.83, 12.94]], "top_of_the_easiest_route_A": [[2.23, 0.47, 0.0], [0.0, 2.27, 1.36], [0.0, 2.27, 24.51], [6.68, 0.47, 0.0], [4.46, 2.27, 1.36], [4.46, 2.27, 24.51], [6.68, 3.2, 0.0], [4.46, 5.0, 1.36], [4.46, 5.0, 24.51], [6.68, 5.92, 0.0], [4.46, 7.73, 1.36], [4.46, 7.73, 24.51], [11.14, 3.2, 0.0], [8.91, 5.0, 1.36], [8.91, 5.0, 24.51], [11.14, 5.92, 0.0], [8.91, 7.73, 1.36], [8.91, 7.73, 24.51], [2.23, 1.36, 2.62], [0.0, 0.44, 3.9], [2.23, 2.26, 5.17], [0.0, 1.36, 6.47], [2.25, 0.42, 7.72], [-0.02, 2.24, 8.98], [2.26, 2.32, 12.98], [-0.03, 0.5, 14.19], [2.19, 1.4, 15.53], [-0.01, 2.3, 16.8], [2.22, 0.48, 18.1], [-0.01, 1.39, 19.4], [2.22, 2.28, 20.69], [-0.0, 0.46, 21.97], [2.23, 1.38, 23.26], [6.69, 1.37, 2.61], [4.46, 0.44, 3.91], [6.68, 2.26, 5.19], [4.46, 1.35, 6.47], [6.68, 0.42, 7.75], [4.46, 2.27, 9.02], [6.6, 1.31, 10.31], [4.46, 0.39, 11.58], [6.56, 2.31, 13.0], [4.43, 0.49, 14.29], [6.68, 1.39, 15.55], [4.44, 2.31, 16.83], [6.68, 0.48, 18.1], [4.45, 1.39, 19.4], [6.68, 2.29, 20.69], [4.45, 0.46, 21.97], [6.68, 1.38, 23.26], [6.69, 4.09, 2.62], [4.46, 3.17, 3.9], [6.68, 4.98, 5.2], [4.46, 4.09, 6.47], [6.68, 3.15, 7.78], [4.46, 4.98, 9.05], [6.74, 4.01, 10.38], [4.44, 3.24, 11.55], [6.66, 4.99, 12.92], [4.43, 3.22, 14.3], [6.68, 4.12, 15.55], [4.45, 5.04, 16.83], [6.68, 3.22, 18.11], [4.45, 4.11, 19.4], [6.68, 5.02, 20.68], [4.45, 3.19, 21.97], [6.68, 4.11, 23.26], [6.69, 6.82, 2.61], [4.46, 5.9, 3.9], [6.69, 7.72, 5.21], [4.46, 6.81, 6.49], [6.7, 5.88, 7.77], [4.43, 7.69, 9.06], [6.69, 6.72, 10.32], [4.47, 5.91, 11.57], [6.64, 7.69, 13.0], [4.42, 5.94, 14.3], [6.66, 6.86, 15.51], [4.44, 7.77, 16.81], [6.68, 5.94, 18.11], [4.45, 6.85, 19.39], [6.68, 7.75, 20.69], [4.45, 5.92, 21.97], [6.68, 6.83, 23.26], [11.14, 4.1, 2.62], [8.91, 3.17, 3.9], [11.15, 4.99, 5.19], [8.92, 4.08, 6.46], [11.17, 3.18, 7.76], [8.92, 4.94, 9.09], [11.12, 4.08, 10.34], [8.72, 1.98, 11.74], [11.14, 5.03, 12.91], [8.91, 3.28, 14.24], [11.13, 4.12, 15.54], [8.9, 5.05, 16.81], [11.13, 3.21, 18.1], [8.9, 4.11, 19.39], [11.13, 5.02, 20.69], [8.91, 3.19, 21.97], [11.14, 4.11, 23.26], [11.14, 6.82, 2.62], [8.91, 5.9, 3.9], [11.15, 7.71, 5.18], [8.92, 6.78, 6.48], [11.14, 5.9, 7.76], [8.93, 7.7, 9.02], [11.16, 6.76, 10.33], [8.91, 5.87, 11.58], [11.15, 7.78, 12.9], [8.91, 5.98, 14.28], [11.13, 6.86, 15.52], [8.9, 7.77, 16.82], [11.13, 5.94, 18.1], [8.9, 6.84, 19.4], [11.13, 7.74, 20.69], [8.91, 5.91, 21.97], [11.14, 6.84, 23.26], [1.91, 1.07, 10.6]]}, "notes_on_the_results": {"doubts": ["For Br as an interstitial, or on a site beside an interstitial Mo atom, at the boundary: at its highest point along [1-10] the two sides have sheared by 0.4 Å, which one defect couldn't do to a wide boundary, so that barrier may depend on the cell's width."]}, "run_times": ["search for forms and paths on the learned potential PET-MAD, 33 runs (119 to 129 atoms): 1 to 4,480 s each on 8 vCPUs (AMD EPYC 9755).", "search for forms and paths on the learned potential PET-MAD, 2 runs (119 to 121 atoms): 1,992 to 5,413 s each on 16 vCPUs (AMD EPYC 9755).", "force constants on the learned potential PET-MAD, from which DFT's optimiser starts, 21 runs (119 to 121 atoms): 37 to 164 s each on 8 vCPUs (AMD EPYC 9755).", "r²SCAN relaxations of forms, paths and saddles in the DFT code, 27 runs (119 to 121 atoms): 14 to 311 s each on one H100.", "r²SCAN single point, with a search for lower electronic states, in the DFT code, 23 runs (119 to 129 atoms): 31 to 50 s each on one H100.", "PBEsol stresses of the perfect crystal, for its lattice, in the DFT code (1 atoms): 5 s on 16 vCPUs (AMD EPYC).", "PBEsol single point, with a search for lower electronic states, in the DFT code, 13 runs (119 to 129 atoms): 19 to 25 s each on one H100.", "RPBE stresses of the perfect crystal, for its lattice, in the DFT code (1 atoms): 4 s on 16 vCPUs (AMD EPYC).", "RPBE single point, with a search for lower electronic states, in the DFT code, 13 runs (119 to 129 atoms): 16 to 30 s each on one H100.", "r²SCAN single point, with a search for lower electronic states, in the DFT code (120 atoms): 39 s on one H200.", "PBEsol single point, with a search for lower electronic states, in the DFT code (120 atoms): 22 s on one H200.", "RPBE single point, with a search for lower electronic states, in the DFT code (120 atoms): 23 s on one H200.", "r²SCAN relaxations of forms, paths and saddles in the DFT code, 9 runs (127 to 129 atoms): 496 to 3,561 s each on 8 vCPUs (AMD EPYC 9755).", "r²SCAN single point, with a search for lower electronic states, in the DFT code (128 atoms): 265 s on 16 vCPUs (AMD EPYC).", "PBEsol single point, with a search for lower electronic states, in the DFT code (128 atoms): 143 s on 16 vCPUs (AMD EPYC).", "RPBE single point, with a search for lower electronic states, in the DFT code (128 atoms): 108 s on 16 vCPUs (AMD EPYC)."]}